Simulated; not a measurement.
{"formula": "Cs2Te2", "space_group": "Pbam", "property": "point defect", "of": {"defect": "N on Te's site"}, "method": {"name": "r²SCAN+rVV10 supercell at one k-point, searched from several starting structures in PBEsol, corrected for its size, and set against HSE06's band edges", "program": "VASP 6.6.1, with our DFT code for the band edges and the permittivity, and pydefect 0.10.1 for the correction", "known_error": "Twenty-four acceptors' levels were 0.26 eV from measured ones on average, and mostly too deep; formation energies were 0.5 eV off for Schottky and Frenkel pairs, nearly all in halides, and a like calculation of neutral oxygen vacancies was 0.8 eV off."}, "notes": ["Charges from +1 to −1 were calculated, in a supercell of 48 atoms whose images lie 12.1 Å apart. There, at one mean-value k-point, away from Γ, VASP relaxed twelve defect structures with PBEsol, and then, with r²SCAN+rVV10, the best at each charge that the defect held. A relaxation stops, often at its first step in the second functional, once it is predicted to gain under 4 meV more in the first or 8 meV in the second, and that gain is counted. One that runs out of steps may have up to 50 meV left. The size correction (after Kumagai and Oba) uses a static permittivity of 6.8 to 9.4 by axis.", "N₂ is taken as no richer than at 1000 K and 1 bar, and all else is at 0 K.", "The remaining notes are on the crystal's structure and ground state.", "The gap in r²SCAN+rVV10 is typically 20 to 30% too narrow, by our tests."], "caution": "Some of these results are doubtful; see the notes after them.", "values": {"host_band_gap_eV": 1.83, "stable_charges": [1, 0, -1], "transition_levels": [{"charges": "+1/0", "above_valence_band_eV": 0.36, "below_conduction_band_eV": 1.47}, {"charges": "0/-1", "above_valence_band_eV": 1.22, "below_conduction_band_eV": 0.61}], "formation_energy_with_fermi_level_at_valence_band_top_eV": {"+1": 3.61, "0": 3.97, "-1": 5.18}, "formation_energy_with_fermi_level_in_mid_gap_eV": 3.97, "growth_for_these_energies": {"favours_the_defect": "most", "chemical_potentials_from_elements_at_0_K_eV": {"N": -1.03, "Te": -0.59}, "in_equilibrium_with": ["N₂ gas at 1000 K and 1 bar", "solid Cs₅Te₃ from the Materials Project"]}, "unpaired_electrons": {"+1": 2, "0": 1, "-1": 0}, "capture_of_a_carrier": {"charge_before": -1, "captures": "hole", "zero_phonon_line_eV": 1.22, "relaxation_energy_eV": 0.37, "mean_phonon_energy_meV": 26, "huang_rhys_factor": null, "classical_barrier_to_nonradiative_capture_eV": 0.48, "emission_peak_if_radiative_eV": 0.85, "emission_width_at_300_K_eV": 0.34}}, "structure": {"cell": {"a": 6.075, "b": 11.538, "c": 4.993}, "sites": [["Cs", "4g", 0.1645, 0.1379, 0], ["Te", "4h", 0.1374, 0.4024, 0.5]], "relaxed_in": "r²SCAN+rVV10", "starting_structure": "a calculated one from the Materials Project"}, "ground_state": {"method": "r²SCAN+rVV10", "program": "our DFT code", "energy_above_hull_meV_per_atom": 0, "magnetic_order": "none"}, "notes_on_the_results": {"notes": ["Aligned by the mean electrostatic potential, HSE06's valence-band top lies 0.29 eV below r²SCAN+rVV10's, and its conduction-band bottom 0.25 eV above r²SCAN+rVV10's, whose gap is 1.29 eV with the supercell's settings. These values leave out spin–orbit coupling, which narrows the ground state's gap by 0.06 eV. Unless it is said below, a deep level stays put while those edges move, so its depth changes by that edge's shift.", "At a charge of −1, it has 2 Te at 2.10 Å, where Te had 1 Te at 2.80 Å, and lies 2.0 Å off the site, and one Te atom has moved 2.4 Å towards the defect's site. At a charge of 0, with one unpaired electron and 73% of the atoms' spin on one N, it has 2 Te at 2.04 to 2.09 Å, where Te had 1 Te at 2.80 Å, and lies 2.2 Å off the site, and one Te atom has moved 2.7 Å towards the defect's site. At a charge of +1, with two unpaired electrons and 61% of the atoms' spin on one N, it has 2 Te at 1.99 to 2.22 Å, where Te had 1 Te at 2.80 Å, and lies 2.2 Å off the site, and one Te atom has moved 2.7 Å towards the defect's site.", "At a charge of −1 the defect can capture a hole from the valence-band top, which frees 1.22 eV. The atoms then move, by 11.2 amu^½ Å in mass-weighted distance, and give 0.37 eV to phonons, so the emission peaks at 0.85 eV. Of that relaxation, 0.11 eV is the correction for the cell's size, mostly for the ions' polarisation beyond it. The motion and its forces are only those within the cell. By the forces that set off that motion, the phonons' mean energy is 26 meV, and so the Huang–Rhys factor is 14. That makes the band 0.23 eV wide at half its height in the cold, and 0.34 eV at 300 K. The two states' parabolas cross 0.48 eV up, which is the classical barrier to capture without light. Any error in HSE06's gap passes into these energies. Stiff modes rule the phonons' mean energy, and far softer ones the atoms' motion, so that Huang–Rhys factor can't be trusted. In our tests in GaN, this method's emission peaks were 0.15 to 0.9 eV too low.", "By this method, the last electron at a charge of −1 is bound hardly more deeply, if at all, than one that traps itself in the perfect crystal, which gains 0.54 eV with its self-interaction avoided. So it may belong or pass to the host, and that charge may not be stable. Each charge's spin was chosen at a k-point that splits degenerate levels, and in PBEsol unless another came close there, so a higher one may be the true one. At a charge of −1, 0 and +1 it has moved so far that it is really an interstitial beside a vacancy. Only the nearest neighbours are listed, so longer bonds may be left out.", "The remaining notes are on the crystal's structure and ground state.", "Only estimates put some other structures of this formula higher, so one may still be lower. They rest on stored DFT results in our DFT code's r²SCAN and VASP's r²SCAN, shifted by a fit to the scale of our DFT code's r²SCAN+rVV10. Only the shift depends on structures that a learned potential relaxed."]}, "run_times": {"this_property": ["Our DFT code, r²SCAN single point, 2 runs (8 atoms): 5 s (24 k-points) and 7 s (120 k-points) on 4 vCPUs (AMD EPYC 9R45).", "Our DFT code, r²SCAN single point with band energies, 4 runs (8 atoms): from 5 s (24 k-points, bands at 17 k-points) to 22 s (24 k-points, bands at 71 k-points) on 4 vCPUs, summing to 65 s.", "Our DFT code, HSE06 single point with band energies (8 atoms, 64 k-points, bands at 3 k-points): 1.8 min on 32 vCPUs (AMD EPYC).", "Our DFT code, r²SCAN DFPT Γ-point phonons, permittivity and Born charges with their ground state (8 atoms, 64 k-points, further k-points of its own for the field's response): 3.8 min on 4 vCPUs (Intel Xeon 6975P-C).", "pydefect, finite-size charge corrections, 11 runs: 2 to 3 s each on 4 vCPUs, summing to 24 s.", "Its runs, timed or not, include those on the perfect crystal, and any on an element, but not those behind its hull of competing phases."]}}